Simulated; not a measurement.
{"formula": "Rb6AuI5", "space_group": "C2/m", "property": "orbital make-up of the electronic states", "method": {"name": "r²SCAN+rVV10, with Löwdin's projections of the states", "program": "our DFT code", "known_error": "In our tests on 61 crystals, our DFT code and VASP agreed within 0.05 eV on a centre and 1 point on a share nine times in ten, but another choice of orbitals often changes a share by 10 to 60% of itself, and typically moves a centre by 0.1 eV, or by 0.3 for an early metal's d and 0.7 for a metal's p."}, "notes": ["Our DFT code projects the states on free atoms' orbitals, made orthogonal by Löwdin's method, and our own script averages over energy, so counts and shares are approximate.", "A shell's centre is the mean energy of the middle 80% of its filled states, over all its element's atoms, and its marks are the means around their 10% and 90% points. Its count includes its share of the bonds, so a formally empty shell has one too.", "Energies are from the valence-band top, and states are counted down to −12 eV, or −17 for Rb 4p and I 5p. A shell may have gaps between its marks, so its centre is a mean and needn't be a level. Weight in a distant band can pull a mark far out, and the centre too.", "The shares of the highest filled and the lowest empty state are means over any states that are degenerate with them. Those within 0.3 eV can differ, since a flatter band nearby can outweigh that state.", "These states are calculated without spin–orbit coupling, which would split Au 5d, I 5p and Rb 4p.", "The remaining notes are on the crystal's structure and ground state.", "In our tests on compounds of Rh, Ir, Pd, Pt or Au with oxygen or a halogen, the gap in r²SCAN+rVV10 was typically 30 to 50% narrower than HSE06's, which may itself be too wide.", "With spin–orbit coupling a gap in r²SCAN+rVV10 is usually too narrow, so it needn't be nearer the real one than the gap without."], "caution": "Some of these results are doubtful; see the notes after them.", "values": {"filled_shells": {"Rb 4p": {"electrons_per_atom": 6.0, "centre_eV": -9.68, "lower_mark_eV": -9.8, "upper_mark_eV": -9.5}, "Au 5d": {"electrons_per_atom": 10.0, "centre_eV": -0.83, "lower_mark_eV": -0.9, "upper_mark_eV": -0.7}, "I 5p": {"electrons_per_atom": 5.7, "centre_eV": -0.77, "lower_mark_eV": -1.2, "upper_mark_eV": -0.5}}, "shares_within_0.3_eV_of_the_valence_band_top_percent": {"I 5p": 17, "the rest": 83}, "shares_within_0.3_eV_of_the_conduction_band_bottom_percent": {"I 5p": 4, "the rest": 96}, "shares_of_the_highest_filled_state_percent": {"I 5p": 18, "the rest": 82}, "shares_of_the_lowest_empty_state_percent": {"I 5p": 4, "the rest": 96}}, "structure": {"cell": {"a": 8.861, "b": 15.347, "c": 8.861, "beta": 109.5}, "sites": [["Rb", "4i", 0.2417, 0, 0.7534], ["Rb", "8j", 0.2433, 0.1621, 0.2442], ["Au", "2a", 0, 0, 0], ["I", "2d", 0, 0.5, 0.5], ["I", "4g", 0, 0.334, 0], ["I", "4h", 0, 0.1699, 0.5]], "relaxed_in": "r²SCAN+rVV10", "starting_structure": "a calculated one from the Alexandria database"}, "ground_state": {"method": "r²SCAN+rVV10", "program": "our DFT code", "energy_above_hull_meV_per_atom": 23, "magnetic_order": "none"}, "notes_on_the_results": {"notes": ["The highest energy at which Rb 4p holds most of the states is −9.43 eV, and the next band begins 8.05 eV above that.", "The rest of the states lies in shells that aren't named, such as most elements' outer s, or in no orbital, as between the atoms. At the valence-band top and conduction-band bottom it is so large that the named shells are a poor description. Most metals' empty p shells aren't projected on, so their neighbours' counts and shares take in part of that weight."]}, "run_times": {"this_property": ["Our DFT code, r²SCAN+rVV10 single point with density of states (12 atoms, 48 k-points, 448-point k-mesh for the density of states): 69 s on 16 vCPUs (Intel Xeon)."]}}